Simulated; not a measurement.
{"formula": "Mg4PdAu5", "space_group": "C2/m", "property": "electric field gradients and quadrupole couplings", "method": {"name": "r²SCAN", "program": "our DFT code", "known_error": "These runs use's own PAW data, which differ from the ground state's."}, "notes": ["The gradients are for atoms at rest. Vzz is the tensor's principal value of largest size. A coupling is the size of eQVzz/h, for the isotope's tabulated quadrupole moment Q (Stone, IAEA, INDC(NDS)-0833, 2021). A site's number counts its element's sites in the structure's order.", "Spin–orbit coupling is left out, which can move the gradients at and beside Au. In our tests it moved some heavy elements' by next to nothing, and Bi's in Bi₂Se₃ by over half."], "caution": "Some of these results are doubtful; see the notes after them.", "values": {"sites": {"Mg1": {"Vzz_1e21_V_per_m2": -0.56, "asymmetry": 0.82, "isotope": "25Mg", "quadrupole_coupling_size_MHz": 2.72, "highest_NQR_line_MHz": 0.74}, "Mg2": {"Vzz_1e21_V_per_m2": -0.28, "asymmetry": 0.63, "isotope": "25Mg", "quadrupole_coupling_size_MHz": 1.36, "highest_NQR_line_MHz": 0.382}, "Pd": {"Vzz_1e21_V_per_m2": -6.3, "asymmetry": 0.84, "isotope": "105Pd", "quadrupole_coupling_size_MHz": 100, "highest_NQR_line_MHz": 27.3}, "Au1": {"Vzz_1e21_V_per_m2": -10.9, "asymmetry": 0.85, "Vzz_axis": "along c (towards a neighbouring Pd)", "isotope": "197Au", "quadrupole_coupling_size_MHz": 144, "highest_NQR_line_MHz": 80.4}, "Au2": {"Vzz_1e21_V_per_m2": -6.71, "asymmetry": 0.47, "Vzz_axis": "along a (along its bonds to Au and Mg)", "isotope": "197Au", "quadrupole_coupling_size_MHz": 88.8, "highest_NQR_line_MHz": 46.0}, "Au3": {"Vzz_1e21_V_per_m2": -6.56, "asymmetry": 0.88, "Vzz_axis": "along b", "isotope": "197Au", "quadrupole_coupling_size_MHz": 86.8, "highest_NQR_line_MHz": 48.7}}}, "structure": {"cell": {"a": 14.857, "b": 4.371, "c": 5.644, "beta": 111.53}, "sites": [["Mg", "4i", 0.1973, 0, 0.1047], ["Mg", "4i", 0.4068, 0, 0.6703], ["Pd", "2a", 0, 0, 0], ["Au", "2c", 0, 0, 0.5], ["Au", "4i", 0.2067, 0, 0.6106], ["Au", "4i", 0.3949, 0, 0.1532]], "relaxed_in": "r²SCAN", "starting_structure": "a calculated one from the Alexandria database"}, "ground_state": {"method": "r²SCAN", "program": "our DFT code", "energy_above_hull_meV_per_atom": 30, "magnetic_order": "none"}, "notes_on_the_results": {"notes": ["At Au2, a coarser mesh of k-points changes the gradient by 6%.", "At Au3, a coarser mesh of k-points changes the gradient by 6%.", "By Löwdin's projections in our DFT code, Au1's d orbitals hold 9.79 electrons, and dxy + dx²−y² − (dxz + dyz)/2 − dz² is +0.01, with z along the axis of Vzz; Au2's d orbitals hold 9.82 electrons, and dxy + dx²−y² − (dxz + dyz)/2 − dz² is 0.00, with z along the axis of Vzz; Au3's d orbitals hold 9.82 electrons, and dxy + dx²−y² − (dxz + dyz)/2 − dz² is +0.01, with z along the axis of Vzz. These counts move charge from anions to cations, so they compare only between sites with like neighbours, and to about 0.03 electron. A positive imbalance makes Vzz more positive, but uneven p orbitals, which aren't counted, often outweigh it.", "The gradient at Pd is what is left of large parts that cancel. In our repeats of gradients over 0.3 × 10²¹ V/m² that passed our other checks, our DFT code's and VASP's sizes differed by over a quarter at 3 of 36 sites of Pd.", "The gradient at Au1, Au2 and Au3 is less sure than the known error says. Those of linear gold(I) were 11 to 38% too small, and those of square-planar gold(III) up to 1.9 mm/s off, most of all where the measured one is near zero.", "At Mg1, Mg2 and Pd, a coarser mesh of k-points may change the gradient by up to a quarter, or by 0.04 × 10²¹ V/m² where it is small.", "Where the asymmetry is near 1, Vzz's sign and axis say little."]}, "run_times": {"this_property": ["Our DFT code, r²SCAN single point with electric field gradients (10 atoms, 2,560 k-points): 58 s on 16 vCPUs (Intel Xeon).", "Our DFT code, r²SCAN single point with electric field gradients on a coarser k-mesh as a check (10 atoms, 1,125 k-points): 73 s on 4 vCPUs (Intel Xeon).", "Our DFT code, r²SCAN single point (10 atoms, 540 k-points): 17 s on 16 vCPUs (AMD EPYC).", "Together these used 25 vCPU-minutes."]}}